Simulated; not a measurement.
{"material": "anatase TiO₂ with 1 Al for Ti and 1 interstitial H in 16 formula units, in the lowest arrangement found, stress-free", "wanted": "its permittivity, soft modes and gap, as a capacitor's dielectric", "series": ["anatase TiO₂ with n times 1 Al for Ti and 1 interstitial H, in the lowest arrangement found, stress-free: the share changes", "anatase TiO₂ with 1 M for Ti and 1 interstitial H in 16 formula units, in the lowest arrangement found, stress-free: M changes", "anatase TiO₂ with 1 Al for Ti in 16 formula units, made neutral, in the lowest arrangement found, stress-free: what makes it neutral changes"], "method": "Plane-wave PAW DFT in VASP 6.6.1 (a patched build, r10), at 0 K and without spin, in a neutral periodic cell, Ti₁₅AlHO₃₂. It has a cutoff of 600 eV, mostly the GW potentials, a correction for Pulay stress, and 4 k-points, moved a quarter of a step off Γ. The learned potential PET-MAD relaxed all 12 distinct arrangements of the added and missing atoms. It then searched for distortions from 202 shaken starts, and PBEsol relaxed its lowest minimum. The arrangements had two searches, of which the second and longer favoured symmetric ones, and replaced the first only if PBEsol put it 3 meV per formula unit lower. Each functional relaxed the atoms and the lattice itself, and went on downhill wherever a vibration at Γ was unstable, alone or with a strain, whose stiffness was taken from the learned potential. So only distortions with this cell's period were tried. Force constants are by central differences: along all 144 directions in PBEsol, and along the soft and polar ones (26 in r²SCAN+rVV10 and 30 in the LDA) in the others, with PBEsol's between the rest. Optical permittivities and Born charges are by perturbation theory, which VASP doesn't have for meta-GGAs. So each permittivity that is labelled r²SCAN+rVV10 has that functional's structure and forces, but PBEsol's optical part and Born charges on that structure. For fields of 1 MV/cm, the atoms are relaxed at fixed strain under the field's forces on their zero-field Born charges, with the symmetry that the field leaves. Gaps are on a finer mesh through Γ. A hybrid's is for the r²SCAN+rVV10 structure, as PBEsol's gap there plus the hybrid's change from it on a coarse mesh. The dielectric-dependent hybrid is PBE0 with its share of exact exchange set to 1 over PBEsol's mean optical permittivity there.", "definitions": "Permittivities are relative and at fixed strain, for one domain with classical ions at 0 K, and have no part from moving walls, hopping defects or carriers. a, b and c are the conventional axes of the ideal anatase structure, as this cell deforms them. Where it shears them, values along a, b and c are along the three perpendicular directions that lie nearest to them. A mean is a third of the trace. A numerical range is for every force constant being 0.1 eV/Å² stiffer or softer, and a permittivity is given as over a value where a direction that carries a dipole is too flat to resolve. The permittivity between two fields is the change in electric displacement over the change in field, each applied to the relaxed cell. An axis's soft mode is the lowest transverse vibration that gives at least a tenth of the ions' permittivity along it, or else the one that gives most. Where several give about a tenth, a slight change in the forces can change which that is. A negative frequency is an imaginary one. A polar distortion is one that allows a polarisation which the ions on their ideal sites wouldn't, and may be only a dopant's off-centring. Shifts are from the nearest ideal sites, less the anions' mean shift. Their polarisation has no part from the electrons, and includes that of the atoms that move around a dopant or vacancy, which isn't ferroelectricity. Space groups hold within 0.012 Å, and coordinations are Hoppe's effective ones. A cell's framework is the bonds of the cations on Ti's sites, up to 1.3 times each one's mean length. The cell counts as its phase while it keeps most of the ideal framework's bonds, gains few others, and keeps roughly its shape, so it may be tilted, distorted, or rebuilt around a dopant.", "known_errors": ["Against measurements, where the first method is judged by marks that were set beforehand. In these checks alone, a cell with any polar distortion counts as having a 1/ε of 0, since none of the measured crystals is ferroelectric.", "1/ε of rutile, anatase, SnO₂ and GeO₂ at room temperature, in r²SCAN+rVV10, PBEsol and the LDA: 7 values are off by a mean 27%, 31% and 21%, or with signs −23%, −31% and −19% (mark 20%). That misses.", "1/ε of rutile, titanates and BaZrO₃ under 50 K, in r²SCAN+rVV10, PBEsol and the LDA: 6 values are off by a mean 32%, 49% and 31%, or with signs −27%, −49% and −2.7% (mark 20%). That misses.", "1/ε between undoped oxides or their axes, in r²SCAN+rVV10, PBEsol and the LDA: 20 changes are off by 23%, 24% and 26% of their mean size (mark 50%); the sign is right in 20, 20 and 20 of 20 (mark 80%). That passes. Scored again afterwards, with each polar cell's own permittivity: 20 changes are off by 24%, 26% and 26% of their mean size; the sign is right in 20, 19 and 20 of 20.", "1/ε with doping or alloying, in rutile, perovskites and MgO, where Al in rutile has only a sign, in r²SCAN+rVV10, PBEsol and the LDA: 7 changes are off by 132%, 122% and 136% of their mean size (mark 50%); the sign is right in 8, 5 and 7 of 10 (mark 80%). That misses. Scored again afterwards, with each polar cell's own permittivity: 7 changes are off by 62%, 72% and 63% of their mean size; the sign is right in 8, 6 and 7 of 10.", "SrTiO₃'s permittivity between ±1 MV/cm at room temperature, from a fit that is probably extrapolated, and which of two directions in rutile a field lowers more, in r²SCAN+rVV10, PBEsol and the LDA: 1 value is off by 39%, 54% and 17%, or with signs 39%, 54% and 17% (mark 30%); the sign is right in 1, 1 and 1 of 1 (mark 100%). That misses.", "Undoped oxides' soft modes at room temperature, in r²SCAN+rVV10, PBEsol and the LDA: 11 values are off by a mean 17%, 27% and 15%, or with signs −14%, −27% and −9% (mark 15%). That misses.", "Undoped oxides' lattice constants at room temperature, in r²SCAN+rVV10, PBEsol and the LDA: 12 values are off by a mean 0.2%, 0.3% and 1.2%, or with signs −0.2%, −0.3% and −1.2% (mark 0.5%). That passes.", "Undoped oxides' optical permittivity, which for the first method is PBEsol's on its structure, in r²SCAN+rVV10, PBEsol and the LDA: 7 values are off by a mean 15%, 16% and 15%, or with signs 15%, 16% and 15% (mark 10%). That misses.", "Undoped oxides' gaps, mostly optical ones, in HSE06, the dielectric-dependent hybrid, r²SCAN+rVV10, PBEsol and the LDA: 18 values are off by a mean 8%, 6%, 29%, 42% and 40%, or with signs −2.6%, 3.0%, −29%, −42% and −40% (mark 10%); 11 changes are off by 38%, 20%, 38%, 48% and 43% of their mean size (mark 50%); the sign is right in 10, 11, 10, 9 and 10 of 11 (mark 80%). That passes.", "A ferroelectric cell's permittivity is that of one frozen domain. So a dopant or strain that makes it more polar can lower it here, and yet raise it at room temperature, by bringing the Curie point nearer. No such permittivity has a check against measurements.", "A finer k-mesh moved a soft mode's force constant by up to 0.1 eV/Å² in rutile, anatase and SrTiO₃, which is about 3% of a permittivity of 100, and 30% of one of 1,000. Equivalent axes can differ by as much. Four cases were repeated whole on finer meshes, which moved their gaps by under 1%.", "In the first 63 repeats in Quantum ESPRESSO, with other potentials, PBEsol's 1/ε differed by a median 3%. Soft crystals differed more: KTaO₃'s permittivity was about 330 here and 2,500 there, and BaO's 109 and 75.", "A doped cell is one arrangement, and not an average over them. So the arrangement, and the cell's shape, can decide the sign of a change, and of a trend with the share.", "The learned potential slightly favours polar forms. Of the first 135 cells that were searched again from another seed, two ended lower, by 1 and 4 meV per formula unit. "], "static_permittivity_along_a_b_c": {"r²SCAN+rVV10": [50.8, 51.9, 25.3], "PBEsol": [55.5, 57.0, 27.0], "LDA": [46.8, 47.6, 25.2]}, "mean_static_permittivity": {"r²SCAN+rVV10": 42.7, "PBEsol": 46.5, "LDA": 39.8}, "optical_permittivity_along_a_b_c": {"PBEsol on the r²SCAN+rVV10 structure": [6.59, 6.5, 5.97], "PBEsol": [6.57, 6.49, 5.96], "LDA": [6.61, 6.53, 5.98]}, "along b (the most polarisable axis in PBEsol)": {"static_permittivity's_numerical_range": {"r²SCAN+rVV10": [51.2, 52.7], "PBEsol": [56.1, 58.0], "LDA": [47.0, 48.2]}, "permittivity_between_fields_of_±1_MV_per_cm": {"r²SCAN+rVV10": 51.5, "PBEsol": 56.5, "LDA": 47.2}, "polarisation_gained_in_each_field_uC_per_cm2": {"r²SCAN+rVV10": [4.48, 4.47], "PBEsol": [4.91, 4.91], "LDA": [4.09, 4.09]}, "energy_stored_in_each_field_J_per_cm3": {"r²SCAN+rVV10": [2.23, 2.23], "PBEsol": [2.44, 2.44], "LDA": [2.03, 2.03]}}, "soft_mode_along_a_b_c_per_cm": {"r²SCAN+rVV10": [208, 256, 329], "PBEsol": [193, 244, 317], "LDA": [257, 251, 343]}, "its_share_of_the_ions'_permittivity": {"r²SCAN+rVV10": [0.1, 0.29, 0.14], "PBEsol": [0.16, 0.27, 0.14], "LDA": [0.36, 0.29, 0.24]}, "the_cell's_lowest_and_highest_optical_vibration_per_cm": {"PBEsol": [72, 3397]}, "gap_eV": {"r²SCAN+rVV10": 2.55, "PBEsol": 2.15, "LDA": 2.13, "HSE06": 3.71, "dielectric-dependent hybrid": 3.58}, "dielectric-dependent_hybrid's_share_of_exact_exchange": 0.157, "space_group": {"r²SCAN+rVV10": "P1, whose arrangement is itself polar", "PBEsol": "P1, whose arrangement is itself polar", "LDA": "P1, whose arrangement is itself polar"}, "a_b_c_A": {"r²SCAN+rVV10": [3.769, 3.775, 9.498], "PBEsol": [3.766, 3.771, 9.526], "LDA": [3.737, 3.742, 9.438]}, "angles_deg": {"r²SCAN+rVV10": [89.9, 90.1, 90.0], "PBEsol": [89.9, 90.1, 90.0], "LDA": [89.9, 90.1, 90.0]}, "volume_per_formula_unit_A3": {"r²SCAN+rVV10": 33.79, "PBEsol": 33.82, "LDA": 33.0}, "mean_polar_shift_of_Ti_along_a_b_c_A": {"r²SCAN+rVV10": [-0.009, 0.009, 0.018], "PBEsol": [-0.009, 0.009, 0.017], "LDA": [-0.009, 0.008, 0.016]}, "polarisation_of_the_ions'_shifts_by_formal_charges_uC_per_cm2": {"r²SCAN+rVV10": 2.7, "PBEsol": 2.7, "LDA": 2.4}, "what_explains_them_in_r²SCAN+rVV10": {"by_element": {"Ti": {"mean_bond_A": 1.943, "shortest_bond_A": 1.813, "coordination": 5.9, "largest_shift_A": 0.16, "mean_PBEsol_born_charge_along_a_b_c_e": [6.45, 6.33, 5.55]}, "Al": {"mean_bond_A": 1.899, "shortest_bond_A": 1.848, "coordination": 6.0, "largest_shift_A": 0.04, "mean_PBEsol_born_charge_along_a_b_c_e": [3.71, 3.4, 3.62]}, "O": {"largest_shift_A": 0.31, "mean_PBEsol_born_charge_along_a_b_c_e": [-3.16, -3.09, -2.73]}, "H": {"mean_bond_A": 0.976, "shortest_bond_A": 0.976, "coordination": 1.0, "largest_shift_A": 0.37, "mean_PBEsol_born_charge_along_a_b_c_e": [0.59, 0.62, 0.46]}}, "framework's_bonds": {"ideal": 96, "lost": 0, "new": 0}, "valence_edge": {"over_the_mean_potential_at_the_oxygen_cores_eV": 122.35, "elements'_shares": {"O": 0.98}}, "conduction_edge": {"over_the_mean_potential_at_the_oxygen_cores_eV": 124.9, "elements'_shares": {"Ti": 0.98}}}, "changes": {"from": "anatase TiO₂, stress-free", "1000 over the mean static permittivity": {"r²SCAN+rVV10": 2.4, "PBEsol": 2.2, "LDA": 2.7, "methods_agree_on_the_sign": "yes"}, "the permittivity between fields of ±1 MV/cm along the most polarisable axis": {"r²SCAN+rVV10": -5.8, "PBEsol": -6.1, "LDA": -5.9, "methods_agree_on_the_sign": "yes"}, "the gap, in eV": {"r²SCAN+rVV10": 0.0, "PBEsol": 0.01, "LDA": 0.02, "HSE06": 0.02, "dielectric-dependent hybrid": 0.08, "methods_agree_on_the_sign": "too close to tell"}}, "r²SCAN+rVV10_structure": {"cell_A": [[7.539, -0.002, -0.008], [-0.002, 7.551, 0.005], [-0.01, 0.007, 9.498]], "fractional_positions": {"Ti": "0.9963 0.9976 0.0025; 0.2449 0.2707 0.4983; 0.9992 0.2489 0.2489; 0.2463 0.9962 0.7562; 0.9982 0.5017 0.0022; 0.0035 0.7497 0.2568; 0.2472 0.5046 0.7500; 0.5007 0.9974 0.0038; 0.7486 0.2511 0.5009; 0.4993 0.2501 0.2496; 0.7462 0.9995 0.7501; 0.4990 0.5013 0.0008; 0.7521 0.7497 0.5003; 0.4973 0.7464 0.2572; 0.7489 0.5003 0.7503", "Al": "0.2480 0.7453 0.4984", "O": "0.0019 0.9991 0.2081; 0.2454 0.2479 0.7016; 0.0003 0.2352 0.4597; 0.2483 0.9980 0.9568; 0.2864 0.9948 0.5279; 0.9997 0.2495 0.0423; 0.2487 0.2570 0.2899; 0.9976 0.0014 0.7908; 0.9956 0.4998 0.2101; 0.2443 0.7535 0.7007; 0.0030 0.7632 0.4630; 0.2487 0.5013 0.9571; 0.2421 0.5056 0.5375; 0.0012 0.7497 0.0429; 0.2498 0.7435 0.2980; 0.9988 0.4990 0.7930; 0.4970 0.9989 0.2113; 0.7483 0.2500 0.7095; 0.4994 0.2566 0.4584; 0.7486 0.9986 0.9607; 0.7347 0.0008 0.5436; 0.4973 0.2492 0.0422; 0.7497 0.2484 0.2925; 0.4982 0.0004 0.7933; 0.5036 0.4995 0.2079; 0.7498 0.7498 0.7104; 0.4991 0.7419 0.4620; 0.7484 0.5005 0.9588; 0.7587 0.4990 0.5422; 0.4965 0.7497 0.0429; 0.7507 0.7508 0.2949; 0.4974 0.5000 0.7904", "H": "0.4149 0.9970 0.5157"}}, "run_times": ["a search with the learned potential PET-MAD (49 atoms): 288 s on 16 vCPUs (AMD EPYC).", "a search with the learned potential PET-MAD (49 atoms): 268 s on 32 vCPUs (AMD EPYC).", "PBEsol relaxation in VASP, 2 runs (49 atoms): 267 to 386 s each on 32 vCPUs (Intel Xeon).", "PBEsol forces on displaced atoms in VASP, 12 runs (49 atoms): 1,255 to 3,325 s each on 32 vCPUs (AMD EPYC, Intel Xeon).", "r²SCAN+rVV10 relaxation in VASP (49 atoms): 1,265 s on 32 vCPUs (AMD EPYC).", "PBEsol permittivity and Born charges by perturbation theory in VASP, 2 runs (49 atoms): 1,971 to 2,567 s each on 32 vCPUs (Intel Xeon).", "r²SCAN+rVV10 forces on displaced atoms in VASP, 9 runs (49 atoms): 909 to 1,634 s each on 32 vCPUs (AMD EPYC, Intel Xeon).", "r²SCAN+rVV10 relaxation under constant forces in VASP, 2 runs (49 atoms): 1,041 to 1,126 s each on 32 vCPUs (AMD EPYC).", "r²SCAN+rVV10 levels on a fine mesh in VASP (49 atoms): 1,436 s on 32 vCPUs (AMD EPYC).", "PBEsol relaxation under constant forces in VASP, 2 runs (49 atoms): 244 to 274 s each on 32 vCPUs (AMD EPYC).", "PBEsol levels on a fine mesh in VASP, 2 runs (49 atoms): 964 to 1,054 s each on 32 vCPUs (AMD EPYC).", "LDA relaxation in VASP (49 atoms): 339 s on 32 vCPUs (AMD EPYC).", "LDA forces on displaced atoms in VASP, 7 runs (49 atoms): 161 to 1,500 s each on 32 vCPUs (AMD EPYC, Intel Xeon).", "LDA permittivity and Born charges by perturbation theory in VASP (49 atoms): 1,091 s on 32 vCPUs (AMD EPYC).", "LDA relaxation under constant forces in VASP, 2 runs (49 atoms): 145 to 289 s each on 32 vCPUs (AMD EPYC, Intel Xeon).", "LDA levels on a fine mesh in VASP (49 atoms): 1,003 s on 32 vCPUs (AMD EPYC).", "HSE06 single point in VASP (49 atoms): 1,504 s on 32 vCPUs (AMD EPYC).", "dielectric-dependent hybrid single point in VASP (49 atoms): 1,186 s on 32 vCPUs (Intel Xeon)."]}